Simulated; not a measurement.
{"material": "Fm-3m LaBi(100) on P-6m2 ZrTe(11-20)", "family": "joints between two conductors", "design": {"substrate": "ZrTe", "film": "LaBi", "fit": 1}, "method": "One abrupt interface between two stoichiometric slabs in vacuum, at 0 K, with the film strained to the substrate. Indices are on the axes of each space group's standard setting. Each crystal was relaxed beforehand in r²SCAN+rVV10 in VASP. The learned potential PET-MAD ranked its faces and endings, and with D3 chose the arrangement, and but for magnetic metals and some other magnets set the film's thinning and inner displacements and each slab's far face, which DFT holds as they are. r²SCAN+rVV10 in our DFT code (PAW, 480 eV, dipole correction) relaxed up to 6 Å on each side of the interface, and the same atoms of each slab alone, for up to three pairs of endings. The values are those of the pair with the highest work of separation less the cost of its two cuts, which is the potential's less what the bare slabs gain in DFT.", "check_against_measurements": {"summary": "The works were compared with published values for 30 pairs. The 6 pairs of solid elements, whose values rest on estimated surface energies, were 0.27 J/m² off (root mean square), but the 24 of a metal on a carbide, nitride or boride, mostly measured as liquid drops and then raised by 28% (the median by which the solid metals' calculated surface energies exceed their liquids' measured surface tensions), were 1.3 J/m² too high on average, and their differences hardly beat predicting none (1.15 against 1.26 J/m²). The work functions of 41 faces, nearly all of elements, were 0.31 eV off, and 0.11 eV too low on average. Works between other compounds, and the distance, are unchecked. About a fifth of the library was added after this comparison: most of its magnets, ordered alloys and semimetals, every crystal of over 24 atoms, and those with Pr, Nd or a noble gas.", "properties": {"work of separation": {"bar": "missed, with an error in a change of 1.18 J/m², against a bar of 0.45 and 1.44 for predicting no change", "least_change_taken_as_resolved": "1.45 J/m²"}, "contact potential": {"bar": "missed, with an error in a change of 0.41 eV, against a bar of 0.30 and 0.82 for predicting no change", "least_change_taken_as_resolved": "0.45 eV"}}}, "warnings": ["Nothing tests how far the two crystals would react in time, or whether this interface could be grown. Other faces, endings or oxygen contents can give very different values."], "caution": "Some of these results are doubtful; see the notes after them.", "substrate": {"formula": "ZrTe", "space_group": "P-6m2", "lattice_lengths_A": [3.785, 3.785, 3.873], "face": "(11-20)", "cells_in_the_ending": 1, "outer_planes_before_relaxing": "ZrTe, ZrTe at 1.9 Å", "on_the_relaxed_bare_face": "each element's outermost atom lies at a depth of 0.0 Å for Te and 0.9 Å for Zr", "bare_work_function_eV": 3.69}, "film": {"formula": "LaBi", "space_group": "Fm-3m", "lattice_lengths_A": [6.63, 6.63, 6.63], "face": "(100)", "cells_in_the_ending": 1, "outer_planes_before_relaxing": "LaBi, LaBi at 3.3 Å", "on_the_relaxed_bare_face": "each element's outermost atom lies at a depth of 0.0 Å for Bi and 0.2 Å for La", "note": "The lattice lengths are the unstrained crystal's, and the bare levels the strained film's.", "bare_work_function_eV": 3.79}, "fit": "6 cells of LaBi(100) on 5 of ZrTe(11-20), with [001] along [1-100], in 127.0 Å² and 118 atoms; the film is strained by −1.1% and −2.6% in the plane and +0.4% along its normal", "values": {"work_of_separation_J_per_m2": 0.88, "shortest_distance_across_A": 3.12, "contact_potential_eV": 0.1}, "standard_errors": {}, "definitions": {"work_of_separation_J_per_m2": "The energy to part the interface into two relaxed slabs, with the film still strained.", "shortest_distance_across_A": "The shortest distance between an atom of the substrate and one of the film.", "contact_potential_eV": "The film's work function less the substrate's, on the bare faces that join."}, "search": ["the learned potential PET-MAD, with D3's dispersion, relaxed 32 placings, and has a work of separation of 1.11 J/m² for this one", "ZrTe ends, before relaxing and in one cell of its face, in ZrTe, ZrTe at 1.9 Å", "LaBi ends, before relaxing and in one cell of its face, in LaBi, LaBi at 3.3 Å"], "other_endings": [], "bonding": "shortest distance across 3.12 Å (Bi–Zr, the film's atom first); contacts within 1.17 times their covalent radii and 0.7 Å of both atoms' shortest: Bi–Zr 5.5 per nm² at 3.12–3.43 Å, La–Te 5.5 per nm² at 3.16–3.45 Å, Bi–Te 0.8 per nm² at 3.23 Å, La–Zr 5.5 per nm² at 3.45–3.97 Å", "structure": {"cell_A": [[0.0, 6.556, 0.0], [-19.367, 0.0, 0.0], [0.0, 0.0, 38.4]], "symbols": "Zr Te Zr Te Zr Te Zr Te Zr Te Zr Te Zr Te Zr Te Zr Te Zr Te Zr Te Zr Te Zr Te Zr Te Zr Te Zr Te Zr Te Zr Te Zr Te Zr Te Zr Te Zr Te Zr Te Zr Te Zr Te Zr Te Zr Te Zr Te Zr Te Zr Te Zr Te Zr Te Zr Te Zr Te Zr Te La Bi La Bi La Bi La Bi La Bi La Bi La Bi La Bi La Bi La Bi La Bi La Bi La Bi La Bi La Bi La Bi La Bi La Bi La Bi La Bi La Bi La Bi La Bi La Bi", "substrate_atoms": 70, "positions_from_the_learned_potential_A": [[-15.5, 6.01, 7.89], [-13.56, 4.06, 7.0], [-15.49, 3.3, 9.22], [-13.56, 1.07, 9.25], [-15.49, 6.51, 11.16], [-13.56, 4.34, 11.14], [-15.49, 3.28, 13.05], [-13.56, 1.09, 13.05], [-15.49, 6.54, 14.92], [-13.54, 4.37, 14.92], [-15.49, 3.22, 16.69], [-13.59, 1.03, 16.9], [-15.62, 6.39, 18.73], [-13.65, 4.23, 18.75], [-11.62, 6.01, 7.89], [-9.68, 4.06, 7.0], [-11.62, 3.3, 9.22], [-9.68, 1.07, 9.25], [-11.62, 6.51, 11.16], [-9.68, 4.34, 11.14], [-11.62, 3.28, 13.05], [-9.68, 1.09, 13.05], [-11.64, 6.55, 14.94], [-9.7, 4.38, 14.93], [-11.64, 3.31, 16.85], [-9.77, 1.08, 16.88], [-11.68, 6.31, 18.68], [-9.59, 4.27, 18.77], [-7.75, 6.01, 7.89], [-5.81, 4.06, 7.0], [-7.75, 3.3, 9.22], [-5.81, 1.07, 9.25], [-7.75, 6.51, 11.16], [-5.81, 4.34, 11.14], [-7.75, 3.28, 13.05], [-5.81, 1.09, 13.05], [-7.75, 0.03, 14.97], [-5.8, 4.38, 14.93], [-7.75, 3.22, 16.72], [-5.72, 1.07, 16.88], [-7.75, 0.0, 18.56], [-5.91, 4.27, 18.77], [-3.88, 6.01, 7.89], [-1.94, 4.06, 7.0], [-3.87, 3.3, 9.22], [-1.94, 1.07, 9.25], [-3.87, 6.51, 11.16], [-1.94, 4.34, 11.14], [-3.87, 3.28, 13.05], [-1.94, 1.09, 13.05], [-3.86, 6.55, 14.94], [-1.96, 4.37, 14.91], [-3.86, 3.31, 16.85], [-1.92, 1.04, 16.89], [-3.81, 6.33, 18.7], [-1.85, 4.23, 18.74], [-0.0, 6.01, 7.89], [-17.43, 4.06, 7.0], [-19.37, 3.3, 9.22], [-17.43, 1.07, 9.25], [-19.37, 6.51, 11.16], [-17.43, 4.34, 11.14], [0.0, 3.28, 13.05], [-17.43, 1.09, 13.05], [-0.01, 6.54, 14.92], [-17.43, 4.37, 14.89], [-0.0, 3.22, 16.69], [-17.43, 1.01, 16.83], [-19.26, 6.39, 18.71], [-17.43, 4.04, 18.64], [-17.49, 5.23, 31.27], [-1.35, 5.23, 31.4], [-17.5, 1.94, 28.09], [-17.5, 5.22, 28.05], [-17.5, 5.29, 24.79], [-17.5, 2.02, 24.68], [-17.5, 2.19, 21.4], [-17.49, 5.6, 21.44], [-4.58, 5.23, 31.27], [-7.81, 5.23, 31.4], [-4.58, 1.94, 28.09], [-4.59, 5.22, 28.05], [-4.59, 5.26, 24.8], [-4.58, 2.0, 24.58], [-4.6, 2.27, 21.15], [-4.47, 5.58, 21.63], [-1.36, 1.95, 31.27], [-4.58, 1.95, 31.4], [-1.36, 5.22, 28.09], [-1.36, 1.94, 28.05], [-1.36, 1.86, 24.74], [-1.35, 5.15, 24.9], [-1.34, 4.92, 21.76], [-1.33, 1.5, 20.97], [-11.04, 5.23, 31.27], [-14.27, 5.23, 31.4], [-11.04, 1.94, 28.09], [-11.04, 5.22, 28.05], [-11.04, 5.27, 24.79], [-11.05, 2.01, 24.57], [-11.03, 2.31, 21.09], [-11.12, 5.61, 21.62], [-7.81, 1.95, 31.27], [-11.04, 1.95, 31.4], [-7.81, 5.22, 28.09], [-7.81, 1.94, 28.05], [-7.81, 1.9, 24.69], [-7.81, 5.18, 24.77], [-7.8, 4.92, 21.55], [-7.81, 1.59, 21.17], [-14.27, 1.95, 31.27], [-17.49, 1.95, 31.4], [-14.27, 5.22, 28.09], [-14.27, 1.94, 28.05], [-14.27, 1.87, 24.73], [-14.28, 5.16, 24.9], [-14.26, 4.96, 21.75], [-14.31, 1.55, 21.03]], "relaxed_positions_A": [[-15.5, 6.01, 7.89], [-13.56, 4.06, 7.0], [-15.49, 3.3, 9.22], [-13.56, 1.07, 9.25], [-15.49, 6.51, 11.16], [-13.56, 4.34, 11.14], [-15.49, 3.28, 13.05], [-13.56, 1.09, 13.05], [-15.48, 6.55, 14.93], [-13.54, 4.37, 14.93], [-15.49, 3.25, 16.72], [-13.59, 1.05, 16.92], [-15.67, 6.47, 18.74], [-13.68, 4.31, 18.74], [-11.62, 6.01, 7.89], [-9.68, 4.06, 7.0], [-11.62, 3.3, 9.22], [-9.68, 1.07, 9.25], [-11.62, 6.51, 11.16], [-9.68, 4.34, 11.14], [-11.62, 3.28, 13.05], [-9.68, 1.09, 13.05], [-11.64, 6.56, 14.96], [-9.7, 4.38, 14.94], [-11.63, 3.3, 16.89], [-9.72, 1.08, 16.85], [-11.62, 6.33, 18.65], [-9.55, 4.25, 18.79], [-7.75, 6.01, 7.89], [-5.81, 4.06, 7.0], [-7.75, 3.3, 9.22], [-5.81, 1.07, 9.25], [-7.75, 6.51, 11.16], [-5.81, 4.34, 11.14], [-7.75, 3.28, 13.05], [-5.81, 1.09, 13.05], [-7.75, 0.02, 14.95], [-5.79, 4.38, 14.94], [-7.74, 3.24, 16.74], [-5.77, 1.08, 16.86], [-7.75, 0.03, 18.58], [-5.94, 4.26, 18.8], [-3.88, 6.01, 7.89], [-1.94, 4.06, 7.0], [-3.87, 3.3, 9.22], [-1.94, 1.07, 9.25], [-3.87, 6.51, 11.16], [-1.94, 4.34, 11.14], [-3.87, 3.28, 13.05], [-1.94, 1.09, 13.05], [-3.86, 6.57, 14.96], [-1.96, 4.37, 14.93], [-3.87, 3.31, 16.89], [-1.91, 1.06, 16.91], [-3.86, 6.36, 18.68], [-1.83, 4.32, 18.72], [-0.0, 6.01, 7.89], [-17.43, 4.06, 7.0], [-19.37, 3.3, 9.22], [-17.43, 1.07, 9.25], [-19.37, 6.51, 11.16], [-17.43, 4.34, 11.14], [0.0, 3.28, 13.05], [-17.43, 1.09, 13.05], [-0.01, 6.55, 14.93], [-17.43, 4.39, 14.9], [-0.0, 3.25, 16.73], [-17.43, 1.05, 16.81], [-19.21, 6.46, 18.72], [-17.43, 4.08, 18.65], [-17.49, 5.2, 31.33], [-1.35, 5.2, 31.46], [-17.49, 1.92, 28.16], [-17.49, 5.2, 28.11], [-17.49, 5.24, 24.86], [-17.5, 1.98, 24.77], [-17.5, 2.18, 21.42], [-17.49, 5.58, 21.51], [-4.58, 5.2, 31.33], [-7.81, 5.2, 31.46], [-4.58, 1.92, 28.16], [-4.58, 5.2, 28.11], [-4.59, 5.22, 24.84], [-4.58, 1.97, 24.72], [-4.61, 2.25, 21.26], [-4.48, 5.57, 21.67], [-1.35, 1.93, 31.33], [-4.58, 1.93, 31.46], [-1.35, 5.2, 28.16], [-1.35, 1.92, 28.11], [-1.36, 1.86, 24.79], [-1.34, 5.14, 24.94], [-1.37, 5.0, 21.78], [-1.35, 1.6, 21.07], [-11.04, 5.2, 31.33], [-14.26, 5.2, 31.46], [-11.04, 1.92, 28.16], [-11.04, 5.2, 28.11], [-11.03, 5.22, 24.84], [-11.04, 1.98, 24.71], [-11.02, 2.29, 21.21], [-11.1, 5.6, 21.65], [-7.81, 1.93, 31.33], [-11.04, 1.93, 31.46], [-7.81, 5.2, 28.16], [-7.81, 1.92, 28.11], [-7.81, 1.88, 24.75], [-7.81, 5.16, 24.85], [-7.8, 4.95, 21.61], [-7.81, 1.61, 21.27], [-14.26, 1.93, 31.33], [-17.49, 1.93, 31.46], [-14.27, 5.2, 28.16], [-14.27, 1.92, 28.11], [-14.26, 1.88, 24.78], [-14.28, 5.16, 24.93], [-14.22, 5.04, 21.78], [-14.3, 1.66, 21.17]], "largest_force_eV_per_A": 0.03}, "notes_on_the_results": {"warnings": ["LaBi has few states at its Fermi level, which its faces, strain or doping can therefore move, and it's calculated without spin–orbit coupling."]}, "run_times": ["structure search with the learned potential PET-MAD and D3 (118 atoms): 111 s on 16 vCPUs (AMD EPYC).", "r²SCAN+rVV10 relaxation of a slab in our DFT code, 3 runs (48 to 118 atoms): 201 to 1,073 s each on 16 vCPUs (Intel Xeon).", "r²SCAN+rVV10 single point of a slab in our DFT code (118 atoms): 435 s on 60 vCPUs (Intel Xeon).", "r²SCAN+rVV10 single point of a slab in our DFT code, 2 runs (48 to 70 atoms): 317 to 400 s each on 16 vCPUs (Intel Xeon)."]}